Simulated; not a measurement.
{"material": "amorphous Y₃₉Hf₃₈La₂₃ oxynitride with 45% N", "nominal_atomic_percent": {"Hf": 15.97, "La": 9.67, "N": 26.09, "O": 31.89, "Y": 16.39}, "how_its_cells_were_made": "The learned potential PET-MAD-S 1.6 cooled 6 melts of about 100 atoms (starting temperature 4400 to 4500 K) at 98 to 290 K/ps, with its pressure corrected to DFT's, to 45% of their starting temperature, and then to 300 K in a few ps. VASP, in r²SCAN+rVV10 without spin, then relaxed each glass's atoms and volume at 0 K. Springs kept the hot anions from pairing. So fast a quench leaves more disorder than a real glass has, and the composition may really crystallise or unmix.", "cells": 6, "density": {"method": "The volume that VASP's r²SCAN+rVV10 gave after the learned potential's quench.", "known_error": "It was 4% from the measured density (root mean square) in 45 oxide glasses and dense films.", "g_per_cm3": 6.92}, "thermal_conductivity": {"method": "Calculated by the harmonic theory of Allen and Feldman, in r²SCAN+rVV10 without spin, by our plane-wave PAW DFT code. That relaxed each cell's atoms again at its volume, to 0.003 eV/Å, and found its force constants by perturbation theory, at 500 eV and Γ. They were interpolated to 4×4×4 wavevectors, with the long-ranged forces of the Born charges. A mode's diffusivity sums its couplings to the others by the heat flux, and we gave that sum's delta function a Gaussian's standard deviation of 0.9 to 0.96 meV, which is four spacings of the lower half of the modes. The modes have Bose–Einstein statistics, and the structure is frozen at every temperature. Anharmonicity, the long free paths of sound waves, any electrons' heat and a film's interfaces are left out.", "known_error": "It usually reads low, and it failed its check on films. For about 55 bulk oxide glasses at room temperature, it gave a median 0.8 of the measured value, and 0.65 to 1.1 for eight in ten. About a quarter of those were measured as diffusivities, which we multiplied by our own heat capacities. For 19 oxide and nitride films the median was 0.8 too, but that range was 0.5 to 1.6, and it predicted the changes between one laboratory's films no better than assuming none. In–Zn and In–Ga–Zn oxides read 0.45 to 0.75, and no oxide of Hf or Zr could be checked. Other temperatures are nearly unchecked, and the cold values can be much lower still, as Si₃N₄'s was at 100 K.", "numerical_tests": "In tests on three to fourteen oxide cells each, other k-points, a higher cutoff or HSE06 moved the value at 300 K by under 2%. Twice the atoms moved Al₂O₃'s by 2%, and SiO₂'s by −1 ± 8%. VASP's force constants, with our own sum, agreed within 3% in two cells.", "cautions": ["Some of these results are doubtful; see the notes after them."], "at_300_k_w_per_m_k": 0.739, "its_standard_error_over_the_cells": 0.006, "by_cell_at_300_k_w_per_m_k": {"1": 0.728, "2": 0.753, "3": 0.758, "4": 0.719, "5": 0.744, "6": 0.734}, "thermal_diffusivity_at_300_k_mm2_per_s": 0.349, "by_temperature_w_per_m_k": {"100 K": 0.417, "150 K": 0.545, "200 K": 0.635, "250 K": 0.697, "300 K": 0.739, "400 K": 0.791, "500 K": 0.818, "600 K": 0.835}, "notes_on_the_results": {"cautions": ["In cells 5 and 6, some interpolated modes away from Γ are imaginary, and are left out."]}}, "minimum_thermal_conductivity": {"method": "Cahill and Pohl's formula, for comparison, with the speeds of sound from Voigt's averages of VASP's r²SCAN+rVV10 elastic constants. For those a learned potential proposed how the ions follow a strain.", "known_error": "For about 75 oxides and nitrides, the value at 300 K was a median 1.0 times the measured one, and 0.7 to 1.6 for eight in ten. Such cells' Young's moduli average about a fifth under the measured ones, so the speeds are probably a tenth low.", "longitudinal_and_transverse_speeds_km_per_s": [4.68, 2.36], "at_300_k_w_per_m_k": 0.77, "at_high_temperature_w_per_m_k": 0.84}, "thermodynamics": {"method": "Our harmonic sums over the same r²SCAN+rVV10 modes of our DFT code, at constant volume.", "known_error": "They weren't checked against measurements. They leave out anharmonicity, expansion, the glass transition and the configurational entropy.", "heat_capacity_j_per_g_k": {"100 K": 0.144, "150 K": 0.206, "200 K": 0.251, "250 K": 0.283, "300 K": 0.306, "400 K": 0.334, "500 K": 0.35, "600 K": 0.359}, "vibrational_entropy_at_300_k_j_per_k_and_mole_of_atoms": 23.2, "zero_point_energy_mev_per_atom": 59.1}, "vibrations": {"method": "Our sums over the same harmonic r²SCAN+rVV10 modes and Allen–Feldman diffusivities of our DFT code, with the cells pooled. A participation ratio is 1 where all atoms share a mode's energy equally.", "known_error": "They weren't checked against measurements. In four cells of various glasses, VASP's wavenumbers agreed within about 5 cm⁻¹ (root mean square). So small a cell describes the lowest band poorly, and overstates a localised mode's participation ratio.", "columns": ["per cent of the modes", "their mean diffusivity in mm²/s", "per cent of the conductivity at 300 K", "their mean participation ratio at Γ", "per cent of the infrared intensity at Γ, by the Born charges of every cell"], "by_wavenumber_per_cm": {"0 to 50": [2.6, 0.836, 7.9, 0.23, 0.2], "50 to 100": [10.0, 0.521, 18.5, 0.27, 1.2], "100 to 150": [12.5, 0.421, 18.3, 0.3, 2.2], "150 to 200": [10.5, 0.339, 12.0, 0.33, 3.6], "200 to 250": [9.2, 0.257, 7.7, 0.34, 6.0], "250 to 300": [7.2, 0.232, 5.2, 0.3, 11.1], "300 to 350": [7.3, 0.27, 5.8, 0.28, 16.4], "350 to 400": [7.5, 0.291, 6.0, 0.28, 16.0], "400 to 450": [6.9, 0.293, 5.2, 0.27, 12.5], "450 to 500": [6.1, 0.291, 4.2, 0.26, 9.4], "500 to 550": [5.4, 0.294, 3.4, 0.25, 7.3], "550 to 600": [4.7, 0.297, 2.7, 0.24, 6.5], "600 to 650": [3.4, 0.266, 1.6, 0.2, 3.1], "650 to 700": [2.6, 0.235, 1.0, 0.16, 2.0], "700 to 750": [2.4, 0.131, 0.5, 0.1, 1.3], "750 to 800": [1.3, 0.068, 0.1, 0.06, 0.9], "800 to 850": [0.4, 0.015, 0.0, 0.03, 0.3], "850 to 900": [0.1, 0.025, 0.0, 0.02, 0.2]}}, "dielectric_response": {"method": "Perturbation theory in r²SCAN+rVV10 by our DFT code, on a shifted 2×2×2 mesh, with the ions' part from the harmonic modes at Γ. One soft mode can dominate that part in a cell, so these are medians over every cell.", "known_error": "These weren't themselves checked against measurements. In 356 oxide cells both constants were a median 2% above those of a method in VASP, whose static constant erred by about 25% against measured oxides. That one was 1.6 to 1.8 times too high for five of nine films with much La or Zr, and only 0.4 to 0.6 of the four highest measured constants, those of Nb₂O₅, SrTa₂O₆, LaLuO₃ and a bismuth borate.", "electronic_dielectric_constant": 5.29, "static_dielectric_constant": 23.1, "mean_born_charges_e": {"Hf": 4.28, "La": 4.11, "N": -3.21, "O": -2.67, "Y": 3.69}}, "notes_on_the_results": {"remarks": ["2 of the 6 melts showed Bragg peaks at first, and ended amorphous only when cooled again, faster."]}, "run_times": ["r²SCAN+rVV10 relaxation, perturbation theory with a field and Allen–Feldman sums in our DFT code, 6 runs (100 to 102 atoms): 833 to 1,035 s each on 16 vCPUs (AMD EPYC)."]}